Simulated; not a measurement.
{"formula": "NbCoB2", "space_group": "Pnma", "property": "magnetic ordering temperature, exchange couplings and magnons", "method": {"name": "r²SCAN linear response, with a classical Monte Carlo", "program": "The DFT code and UppASD 6.0.2"}, "notes": ["The spins are turned slightly, with all the electrons free to relax, and the energy is mapped on E = −Σ J e·e over pairs of unit vectors, so a positive J favours parallel spins.", "The model leaves out anisotropy, which can hold a collinear order against a small gain.", "The Curie–Weiss temperature is much rougher than an ordering temperature, and can have the wrong sign where couplings compete.", "A coupling's neighbours are the number of such pairs that an atom of its first site has, on average.", "The remaining notes are on the crystal's structure and ground state.", "r²SCAN can give a metal moments that are too large, or that the real one lacks, and can choose the wrong order."], "caution": "Some of these results are doubtful; see the notes after them.", "values": {"neel_temperature_K": null, "mean_field_temperature_K": null, "curie_weiss_temperature_K": 374, "model_keeps_the_order": false, "magnon_bandwidth_meV": null, "mean_spins_with_what_they_induce_μB": {"Co": 1.18}, "chief_couplings": [{"pair": "Co–Co", "distance_Å": 2.41, "neighbours": 2, "spins": "parallel", "J_meV": 33.1}, {"pair": "Co–Co", "distance_Å": 3.08, "neighbours": 2, "spins": "parallel", "J_meV": 28.6}, {"pair": "Co–Co", "distance_Å": 3.77, "neighbours": 2, "spins": "opposed", "J_meV": -12.9}, {"pair": "Co–Co", "distance_Å": 5.3, "neighbours": 4, "spins": "opposed", "J_meV": -1.0}, {"pair": "Co–Co", "distance_Å": 5.36, "neighbours": 4, "spins": "opposed", "J_meV": 2.3}, {"pair": "Co–Co", "distance_Å": 6.06, "neighbours": 2, "spins": "parallel", "J_meV": -2.4}, {"pair": "Co–Co", "distance_Å": 6.47, "neighbours": 2, "spins": "parallel", "J_meV": 2.2}]}, "structure": {"cell": {"a": 6.061, "b": 3.083, "c": 8.213}, "sites": [["Nb", "4c", 0.1328, 0.25, 0.1323], ["Co", "4c", 0.4956, 0.25, 0.8871], ["B", "4c", 0.168, 0.25, 0.8302], ["B", "4c", 0.2425, 0.25, 0.4226]], "relaxed_in": "r²SCAN", "starting_structure": "a measured one from the Crystallography Open Database"}, "ground_state": {"method": "r²SCAN", "program": "dft", "energy_above_hull_meV_per_atom": null, "magnetic_order": "antiferromagnetic"}, "notes_on_the_results": {"notes": ["In this calculation it is a metal.", "All of one atom's couplings add up to: Co +138 meV. In such a sum each counts as positive where it favours this order. The model fades them out between 12 and 24 Å, and each sum is of the faded ones, though the chief couplings are given whole. In the model, parallel spins lie 21 meV per spin above this order, with the structure held.", "Cooled in UppASD, the model ends in a spiral or canted state, 3.2 meV per spin below this order. That gain is 4.4% of the cooled state's energy. In that state the Co–Co pairs at 3.77 Å that are opposed in this order have a mean cosine of −0.75, and the Co–Co pairs at 6.06 Å that are parallel in this order have a mean cosine of +0.12.", "In a classical Monte Carlo (UppASD) the cooled state orders at 304 K, against 559 K in mean field. Since that state isn't the collinear order that was calculated, neither of its temperatures is given as a value. Couplings from small turns may not hold so far from the calculated order, so they suggest only that turning some spins would lower it. Moments this small change their size as they turn, which the model leaves out, so the temperatures may be wrong by a factor of two or more.", "The response is on a k-mesh of 576 points, with a smearing of 0.1 eV.", "A metal's distant couplings converge slowly. In our test on 142 metals of up to 16 atoms, by the force theorem, a k-mesh 1.5 times as fine, with the couplings faded out by 36 Å, changed the mean-field temperature by a median 1%. It changed those stiffnesses and magnon speeds that we would give as values by a median 3%, and one in ten by over 14%, and it reversed the order's stability against small turns in 9 of the metals."]}, "run_times": {"this_property": ["r²SCAN single point (16 atoms, 120 k-points, spin-polarised, light settings): 16 s on 16 vCPUs (Intel Xeon).", "r²SCAN single point with exchange couplings (16 atoms, 576 k-points, spin-polarised): 6.1 min on 16 vCPUs (Intel Xeon).", "UppASD, classical Heisenberg Monte Carlo temperature scan with the model's ground state (4 spins and 3,024 couplings per cell, supercells of some thousands of spins): 16 min on 4 vCPUs (AMD EPYC).", "Together these used 2.8 vCPU-hours."]}}